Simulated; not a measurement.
{"formula": "Sc2AgGe2", "space_group": "P4/mbm", "property": "orbital make-up of the electronic states", "method": {"name": "r²SCAN, with Löwdin's projections of the states", "program": "our DFT code", "known_error": "In our tests on 61 crystals, our DFT code and VASP agreed within 0.05 eV on a centre and 1 point on a share nine times in ten, but another choice of orbitals often changes a share by 10 to 60% of itself, and typically moves a centre by 0.1 eV, or by 0.3 for an early metal's d and 0.7 for a metal's p."}, "notes": ["Our DFT code projects the states on free atoms' orbitals, made orthogonal by Löwdin's method, and our own script averages over energy, so counts and shares are approximate.", "A shell's centre is the mean energy of the middle 80% of its filled states, over all its element's atoms, and its marks are the means around their 10% and 90% points. Its count includes its share of the bonds, so a formally empty shell has one too.", "Energies are from the Fermi level, and states are counted down to −12 eV, or −17 for Sc 3d, Ge 4s and Ge 4p. A shell may have gaps between its marks, so its centre is a mean and needn't be a level. Weight in a distant band can pull a mark far out, and the centre too.", "Densities of states are of both spins, and are converged to about 5%, except beside narrow peaks and in dips. Those at the Fermi level are averaged over about 0.1 eV, so beside a steep edge they take in its tail.", "The rest of the states lies in shells that aren't named, such as most elements' outer s, or in no orbital, as between the atoms. Most metals' empty p shells aren't projected on, so their neighbours' counts and shares take in part of that weight.", "The d shell of Sc is wide enough to take in part of the neighbours' states, so its weight in the filled states and at the Fermi level can be too high."], "structure": {"cell": {"a": 6.842, "c": 3.997}, "sites": [["Sc", "4g", 0.1743, 0.6743, 0], ["Ag", "2b", 0, 0, 0.5], ["Ge", "4h", 0.372, 0.872, 0.5]], "relaxed_in": "r²SCAN", "starting_structure": "a calculated one from the Alexandria database"}, "values": {"filled_shells": {"Sc 3d": {"electrons_per_atom": 1.9, "centre_eV": -1.89, "lower_mark_eV": -6.4, "upper_mark_eV": -0.2}, "Ag 4d": {"electrons_per_atom": 9.7, "centre_eV": -5.27, "lower_mark_eV": -5.9, "upper_mark_eV": -4.1}, "Ge 4s": {"electrons_per_atom": 1.4, "centre_eV": -9.04, "lower_mark_eV": -10.9, "upper_mark_eV": -4.3}, "Ge 4p": {"electrons_per_atom": 3.2, "centre_eV": -3.12, "lower_mark_eV": -6.5, "upper_mark_eV": -1.0}}, "states_at_the_fermi_level_per_eV_per_atom": 0.51, "mean_states_per_eV_per_atom_in_ranges_from_the_fermi_level": {"−1.5 to 0 eV": 0.5, "−0.3 to 0 eV": 0.48, "0 to 0.3 eV": 0.41, "0 to 1.5 eV": 0.48}, "shares_at_the_fermi_level_percent": {"Sc 3d": 66, "Ge 4p": 17, "Ag 4d": 4, "Ge 4s": 1, "the rest": 12}, "states_at_the_fermi_level_per_eV_per_atom_of_its_element": {"Sc 3d": 0.85, "Ag 4d": 0.096, "Ge 4s": 0.014, "Ge 4p": 0.22}}, "ground_state": {"method": "r²SCAN", "program": "our DFT code", "energy_above_hull_meV_per_atom": 41, "magnetic_order": "none"}, "notes_on_the_results": {"notes": ["Within 1.5 eV of the Fermi level the density of states, per eV and atom and averaged over about 0.1 eV, is highest (1.12) at the upper end of that range. Within 1.5 eV of the Fermi level it is lowest (0.32) at +0.35 eV."]}, "run_times": {"this_property": ["Our DFT code, r²SCAN single point with density of states (10 atoms, 225 k-points, 1,700-point k-mesh for the density of states): 13 s on 16 vCPUs (AMD EPYC)."]}}